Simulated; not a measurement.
{"formula": "NaBaP3O9", "space_group": "P2_12_12_1", "property": "point defect", "of": {"defect": "C on O's site", "site": ["O", "4a", 0.0816, 0.4028, 0.7766]}, "method": {"name": "r²SCAN supercell at one k-point, searched from several starting structures in PBEsol, corrected for its size, and set against HSE06's band edges", "program": "VASP 6.6.1, with our DFT code for the band edges and the permittivity, and pydefect 0.10.1 for the correction", "known_error": "Twenty-four acceptors' levels were 0.26 eV from measured ones on average, and mostly too deep; formation energies were 0.5 eV off for Schottky and Frenkel pairs, nearly all in halides, and a like calculation of neutral oxygen vacancies was 0.8 eV off."}, "notes": ["Only the nearest neighbours are listed, so longer bonds may be left out.", "The remaining notes are on the crystal's structure and ground state.", "The gap in r²SCAN is typically 20 to 30% too narrow, by our tests."], "caution": "Some of these results are doubtful; see the notes after them.", "values": {"stable_charges": null, "transition_levels": null, "formation_energy_with_fermi_level_at_valence_band_top_eV": null, "formation_energy_with_fermi_level_in_mid_gap_eV": null}, "structure": {"cell": {"a": 5.773, "b": 11.09, "c": 12.32}, "sites": [["Na", "4a", 0.102, 0.0245, 0.3647], ["Ba", "4a", 0.0965, 0.3925, 0.4176], ["P", "4a", 0.09, 0.2996, 0.6854], ["P", "4a", 0.1022, 0.6512, 0.6438], ["P", "4a", 0.115, 0.9121, 0.6292], ["O", "4a", 0.0106, 0.0611, 0.9275], ["O", "4a", 0.0218, 0.999, 0.5481], ["O", "4a", 0.0846, 0.1805, 0.7593], ["O", "4a", 0.0816, 0.4028, 0.7766], ["O", "4a", 0.1062, 0.7785, 0.58], ["O", "4a", 0.1224, 0.8038, 0.8846], ["O", "4a", 0.1576, 0.062, 0.1807], ["O", "4a", 0.169, 0.3741, 0.1943], ["O", "4a", 0.1845, 0.6931, 0.1271]], "relaxed_in": "r²SCAN", "starting_structure": "a measured one from the Crystallography Open Database"}, "ground_state": {"method": "r²SCAN", "program": "our DFT code", "energy_above_hull_meV_per_atom": 0, "magnetic_order": "none"}, "notes_on_the_results": {"notes": ["Charges from +4 to −2 were calculated, in a supercell of 112 atoms whose images lie 11.5 Å apart. There, at one mean-value k-point, away from Γ, VASP relaxed 24 defect structures with PBEsol, and then, with r²SCAN, the best at each charge that the defect held. A relaxation stops, often at its first step in the second functional, once it is predicted to gain under 4 meV more in the first or 8 meV in the second, and that gain is counted. One that runs out of steps may have up to 50 meV left. The size correction (after Kumagai and Oba) uses a static permittivity of 5.9 to 6.4 by axis. Of three sites it is on the one that is lowest at a charge of −2, by 2.58 and 3.00 eV in PBEsol. Its other charges were started only there, and on another site its levels may differ. Of the nine sites that O has, only three were calculated.", "The band edges are HSE06's, by our DFT code, 7.5 eV apart. Aligned by the mean electrostatic potential, HSE06's valence-band top lies 0.85 eV below r²SCAN's, and its conduction-band bottom 0.31 eV above r²SCAN's, whose gap is 6.29 eV with the supercell's settings. Unless it is said below, a deep level stays put while those edges move, so its depth changes by that edge's shift.", "The defect's levels aren't settled, since at a charge of +4 a run didn't finish or didn't settle.", "The study goes on without counting those runs of the defect, so none of the numbers below is settled. As the Fermi level rises through the gap, the defect's charge goes from +3 to +2, then 0, then −1, then −2. (+3/+2) lies 0.02 eV above the valence-band top and 7.44 eV below the conduction-band bottom. (+2/0) lies 2.62 eV above the valence-band top and 4.83 eV below the conduction-band bottom. It takes more than one electron at once (negative U), and there the charge +1 lies 0.48 eV higher. (0/−1) lies 2.87 eV above the valence-band top and 4.58 eV below the conduction-band bottom. (−1/−2) lies 5.27 eV above the valence-band top and 2.19 eV below the conduction-band bottom. But one of the defect's orbitals is on the border between those that move with their band edge and those that don't, which leaves its level (+3/+2) unsettled.", "At a charge of −2, it has 2 P at 1.65 Å, where O had 2 P at 1.62 Å, and lies 0.3 Å off the site. At a charge of −1, with one unpaired electron and 71% of the atoms' spin on one C, it has 2 P at 1.71 Å, where O had 2 P at 1.62 Å. At a charge of 0, it has 2 P at 1.69 to 1.75 Å and 1 O at 2.01 Å, where O had 2 P at 1.62 Å. At a charge of +2, it has 1 O at 1.21 Å, where O had 2 P at 1.62 Å (of which 2 P are now 1.86 to 1.93 Å away), and lies 0.9 Å off the site, and 3 O atoms have moved 1.2 to 1.4 Å towards the defect's site. At a charge of +3, with one unpaired electron, it has 1 O at 1.20 Å, where O had 2 P at 1.62 Å (of which 2 P are now 1.88 to 1.95 Å away), and lies 0.9 Å off the site, and 3 O atoms have moved 1.2 to 1.5 Å towards the defect's site.", "Formation energy, not settled: 3.76 eV with the Fermi level in mid-gap (−0.65 eV at the valence-band top and −2.16 eV at the conduction-band bottom), under the conditions of growth that favour the defect most, with chemical potentials, counted from the elements at 0 K, of 0.00 eV for C and −3.25 eV for O, in equilibrium with elemental C, elemental P, solid NaPO₃ from the Materials Project and solid Ba₂P₂O₇ from the Materials Project. Where the energy is below zero, the defect would form until it had moved the Fermi level.", "At a charge of +2 the defect can capture an electron from the conduction-band bottom, which frees 4.35 eV. Its luminescence isn't settled, since its levels aren't, so these numbers are only for information. The atoms then move, by 3.8 amu^½ Å in mass-weighted distance, and give 1.47 eV to phonons, so the emission peaks at 2.88 eV. Of that relaxation, 0.42 eV is the correction for the cell's size, mostly for the ions' polarisation beyond it. The motion and its forces are only those within the cell. By the forces that set off that motion, the phonons' mean energy is 127 meV, and so the Huang–Rhys factor is 12. That makes the band 1.02 eV wide at half its height in the cold, and 1.02 eV at 300 K. The two states' parabolas cross 1.4 eV up, which is the classical barrier to capture without light. Any error in HSE06's gap passes into these energies. This capture is at the level (+2/+1), 3.11 eV above the valence-band top and 4.35 eV below the conduction-band bottom. That isn't among the levels above, since the state at a charge of +1 misses being stable by 0.48 eV where it comes nearest. In that state, with one unpaired electron and 85% of the atoms' spin on one O and one C, it has 1 O at 1.30 Å and 1 P at 1.76 Å, where O had 2 P at 1.62 Å (of which 1 P is now 1.84 Å away), and lies 1.0 Å off the site, and 3 O atoms have moved 1.3 to 1.5 Å off their sites.", "At a charge of +4 at least one starting structure didn't settle, or rearranged the whole cell, and is left out. That near the valence-band top, and at so high a charge, (+3/+2) may not lie in the gap at all, given the error of the correction for the cell's size."]}, "run_times": {"this_property": ["Our DFT code, r²SCAN single point (56 atoms, 12 k-points): 51 s on 4 vCPUs (AMD EPYC).", "Our DFT code, HSE06 single point with band energies (56 atoms, 8 k-points, bands at 2 k-points): 4.3 min on 32 vCPUs (AMD EPYC).", "Our DFT code, r²SCAN single point with band energies (56 atoms, 45 k-points, bands at 4 k-points): 24 s on 16 vCPUs (AMD EPYC).", "Our DFT code, r²SCAN DFPT Γ-point phonons, permittivity and Born charges with their ground state (56 atoms, 12 k-points, further k-points of its own for the field's response): 4.7 min on 16 vCPUs (AMD EPYC).", "pydefect, finite-size charge corrections, 25 runs: 2 to 4 s each on 4 vCPUs, summing to 66 s.", "Its runs, timed or not, include those on the perfect crystal, and any on an element, but not those behind its hull of competing phases."]}}